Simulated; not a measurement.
{"formula": "K6AlSb3", "space_group": "P2_1/m", "property": "relaxed structure and formation energy", "method": {"name": "r²SCAN+rVV10", "program": "dft"}, "notes": ["A learned potential took the relaxation's first steps, and DFT finished it. No distortion of lower symmetry was looked for, except any that an order of spins or orbitals brings, so the crystal may be unstable against one.", "The values with spin–orbit coupling rest on a further run, with no atom moved. All the others leave it out.", "The hull is built from a list of measured and predicted phases of these elements, in the same method. Most of those were relaxed by a learned potential and then loosely by DFT, which in a few left the potential's cell as it was.", "A label such as K1 counts that element's sites, in the structure's order.", "The formation energy is relative to bcc K, fcc Al and rhombohedral Sb.", "Our list of phases has no other structure of this formula, so none was compared.", "Without spin–orbit coupling, a narrow gap in r²SCAN+rVV10 of a compound of Sb, Te, Hg or Tl can be too wide as well as too narrow."], "structure": {"cell": {"a": 10.292, "b": 5.967, "c": 11.933, "beta": 100.57}, "sites": [["K", "2e", 0.0401, 0.25, 0.0773], ["K", "2e", 0.0531, 0.25, 0.4549], ["K", "2e", 0.3661, 0.25, 0.9804], ["K", "2e", 0.3815, 0.25, 0.3283], ["K", "2e", 0.4073, 0.25, 0.633], ["K", "2e", 0.7481, 0.25, 0.2147], ["Al", "2e", 0.8212, 0.25, 0.72], ["Sb", "2e", 0.0765, 0.25, 0.7755], ["Sb", "2e", 0.6696, 0.25, 0.8775], ["Sb", "2e", 0.7107, 0.25, 0.5055]], "relaxed_in": "r²SCAN+rVV10", "before_relaxation": {"source": "a guess, made by putting other elements into another crystal's structure, and relaxing or resizing it with learned potentials", "space_group": "P2_1/m", "cell": {"a": 10.41, "b": 6.023, "c": 11.985, "beta": 100.71}, "sites": [["K", "2e", 0.036, 0.25, 0.0757], ["K", "2e", 0.0557, 0.25, 0.4546], ["K", "2e", 0.3643, 0.25, 0.9786], ["K", "2e", 0.3807, 0.25, 0.327], ["K", "2e", 0.4089, 0.25, 0.634], ["K", "2e", 0.753, 0.25, 0.2186], ["Al", "2e", 0.8205, 0.25, 0.7205], ["Sb", "2e", 0.0735, 0.25, 0.7737], ["Sb", "2e", 0.6729, 0.25, 0.8787], ["Sb", "2e", 0.7099, 0.25, 0.5066]]}}, "values": {"formation_energy_eV_per_atom": -0.579, "energy_above_hull_meV_per_atom": 0, "cohesive_energy_eV_per_atom": 2.35, "band_gap_eV": 0.81, "gap_is_direct": false, "least_direct_gap_eV": 0.89, "density_g_per_cm3": 2.89, "volume_Å3_per_atom": 36.02, "magnetic_order": "none", "formation_energy_with_spin_orbit_eV_per_atom": -0.579, "band_gap_with_spin_orbit_eV": 0.78, "least_direct_gap_with_spin_orbit_eV": 0.86, "dimensions_of_bonding": 3, "is_polar": false, "nearest_neighbours_Å": {"Al–Sb": 2.59, "K–K": 3.42, "K–Sb": 3.48}, "neighbours": {"K1": "6 K at 3.52 to 4.48 Å, 6 Sb at 3.69 to 4.19 Å and 2 Al at 3.94 Å [1 more Al at 4.44 Å]", "K2": "6 K (2 at 3.42, 3 at 3.84 to 3.95 and 1 at 4.48 Å), 6 Sb at 3.68 to 4.11 Å and 3 Al (2 at 3.99 and 1 at 4.30 Å)", "K3": "4 Sb (2 at 3.48, 1 at 3.49 and 1 at 3.56 Å) and 8 K at 3.74 to 4.39 Å", "K4": "7 K at 3.60 to 4.24 Å, 2 Al at 3.63 Å and 5 Sb (1 at 3.65, 2 at 3.80 and 2 at 3.84 Å)", "K5": "5 Sb at 3.52 to 4.08 Å, 7 K at 3.60 to 4.24 Å and 1 Al at 4.20 Å", "K6": "4 Sb (2 at 3.48, 1 at 3.56 and 1 at 3.96 Å) and 8 K at 3.68 to 4.39 Å", "Al": "3 Sb (1 at 2.59, 1 at 2.60 and 1 at 2.65 Å) and 6 K (2 at 3.63, 2 at 3.94 and 2 at 3.99 Å)", "Sb1, Sb2 and Sb3": "1 Al at 2.59 to 2.65 Å and 10 K at 3.48 to 4.19 Å"}, "lowest_mixture_of_other_formulas": [{"formula": "K9AlSb4", "space_group": "P6_3/mmc", "share_of_atoms": 0.7, "formation_energy_eV_per_atom": -0.574, "structure_is_by_analogy": true}, {"formula": "K3AlSb2", "space_group": "Ibam", "share_of_atoms": 0.3, "formation_energy_eV_per_atom": -0.564, "structure_is_from": "OQMD"}], "energy_above_that_mixture_meV_per_atom": -8}, "notes_on_the_results": {"notes": ["The relaxed crystal is itself among the listed phases, one built by analogy with a form of Rb₆AlSb₃.", "No moments survive from a start with parallel spins.", "The band gap is indirect, from the zone-boundary point k = (0.5, 0, 0) to Γ. The least direct gap lies at Γ. Here k is in the reciprocal axes of the conventional cell."], "on_the_method": {"known_error": "On compounds with a large volume per atom in our tests, it missed measured formation enthalpies by 0.06 eV per atom and volumes by 1.7% on average. Its competing phases and elements may have used any of our builds. Put on one zero, their energies agreed within 0.13 meV per atom in nine of ten, but about one magnetic run in fifty ended in another state."}}, "run_times": {"relaxation_and_ground_state": ["The learned potential PET-MAD, first guess at the structure, which DFT may not use (20 atoms): 11 s on 4 vCPUs (AMD EPYC).", "r²SCAN+rVV10 single point (20 atoms, 18 k-points, spin-polarised): 15 s on 16 vCPUs (Intel Xeon).", "r²SCAN+rVV10 single point (20 atoms, 18 k-points): 24 s on 4 vCPUs (Intel Xeon).", "r²SCAN+rVV10 relaxation, 2 runs (20 atoms): 25 s (60 k-points, 2 steps) and 38 s (32 k-points, 6 steps) on 16 vCPUs (Intel Xeon).", "r²SCAN+rVV10 single point with band energies, 3 runs (20 atoms, 36 k-points): from 6 s (bands at 9 k-points) to 46 s (bands at 92 k-points) on 16 vCPUs, summing to 63 s.", "r²SCAN+rVV10+SOC single point with band energies (20 atoms, 18 k-points, bands at 13 k-points): 35 s on 16 vCPUs (Intel Xeon).", "Together these used 49 vCPU-minutes."]}}